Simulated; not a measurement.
{"series": "on hydroxylated α-Al₂O₃(0001), with 15.3 bridging OH per nm²: ZrCl₄ loses one Cl after another, the first as it arrives from the gas", "what_changes": "the number of ligands already lost", "about": "These values are gathered from the members' own records, and the series may have further members that aren't given here. A pair of members is compared in the methods that have both. The methods disagree on it if two put it in opposite orders, each by more than any stated margin, and it's otherwise too close to tell if one is within that margin. Signs are counted likewise. A percentage is null where the mean size is within the margin. Agreement between methods doesn't show that they're right.", "quantities": [{"quantity": "the largest rise on the whole way from the reactants to the products, any desorption included, in eV", "methods_and_checks": ["Plane-wave PAW DFT on slabs in the DFT code, with no zero-point terms. A learned potential proposed the structures, r²SCAN+rVV10 converged them, and any other method is a single point on those. This sort of step missed our check against measurements. Against 4 measured apparent activation energies, of silanes with silica's OH and of water with Al–CH₃, with zero-point terms added, r²SCAN+rVV10 was off by 0.27 eV on average (31% of their mean size), and too low in 2. On the same structures the error was 0.26 eV (30%) in HSE06-D3(BJ), 0.28 eV (33%) in rev-vdW-DF2, 0.48 eV (56%) in RPBE. Of 5 differences over 0.3 eV between those cases, r²SCAN+rVV10 had the right sign in 3, and was off by 0.45 eV (55%) on average. One reference was measured in supercritical CO₂, and one is our slope through two measured rates. No barrier of a metal precursor, or on a nitride, was checked. As a rough test of energies, one molecule's ligand exchanges in r²SCAN+rVV10 released this share of a whole cycle's measured heat, which includes the film's condensation: 72% for Al₂O₃. RPBE has no dispersion term, so can put a state that dispersion binds, as it does a large adsorbed molecule, far too high. The methods' agreement is therefore also counted without it."], "members": [{"member": "0", "note": "Its own record lists a doubt.", "r²SCAN+rVV10": 1.16, "HSE06-D3(BJ)": 1.2, "rev-vdW-DF2": 1.07, "RPBE": 1.06, "ωB97M-V": 1.28}, {"member": "1", "note": "Its own record lists a doubt. Its largest rise ends at a product far above its lowest.", "r²SCAN+rVV10": 2.04, "HSE06-D3(BJ)": 2.02, "rev-vdW-DF2": 1.87, "RPBE": 1.48, "ωB97M-V": 2.04}, {"member": "2", "note": "Its own record lists a doubt.", "r²SCAN+rVV10": 1.59, "HSE06-D3(BJ)": 1.57, "rev-vdW-DF2": 1.42, "RPBE": 1.11, "ωB97M-V": 1.59}], "agreement": {"margin": 0.03, "all methods but RPBE": {"on_each_member's_sign": {"agree": 3, "disagree": 0}, "on_each_pair's_order": {"agree": 3, "disagree": 0}}, "all methods": {"on_each_member's_sign": {"agree": 3, "disagree": 0}, "on_each_pair's_order": {"agree": 3, "disagree": 0}}, "HSE06-D3(BJ) against r²SCAN+rVV10": {"on_each_member's_sign": {"agree": 3, "disagree": 0}, "on_each_pair's_order": {"agree": 3, "disagree": 0}, "mean_difference": 0.0, "mean_absolute_difference_as_percent_of_the_mean_size": 1.7, "mean_absolute_difference_in_changes_between_members_as_percent_of_their_mean_size": 6.8}, "rev-vdW-DF2 against r²SCAN+rVV10": {"on_each_member's_sign": {"agree": 3, "disagree": 0}, "on_each_pair's_order": {"agree": 3, "disagree": 0}, "mean_difference": -0.143, "mean_absolute_difference_as_percent_of_the_mean_size": 9.0, "mean_absolute_difference_in_changes_between_members_as_percent_of_their_mean_size": 9.1}, "ωB97M-V against r²SCAN+rVV10": {"on_each_member's_sign": {"agree": 3, "disagree": 0}, "on_each_pair's_order": {"agree": 3, "disagree": 0}, "mean_difference": 0.04, "mean_absolute_difference_as_percent_of_the_mean_size": 2.5, "mean_absolute_difference_in_changes_between_members_as_percent_of_their_mean_size": 13.6}, "RPBE against r²SCAN+rVV10": {"on_each_member's_sign": {"agree": 3, "disagree": 0}, "on_each_pair's_order": {"agree": 3, "disagree": 0}, "mean_difference": -0.38, "mean_absolute_difference_as_percent_of_the_mean_size": 23.8, "mean_absolute_difference_in_changes_between_members_as_percent_of_their_mean_size": 52.3}}}, {"quantity": "the reaction energy, in eV", "methods_and_checks": ["Plane-wave PAW DFT on slabs in the DFT code, with no zero-point terms. A learned potential proposed the structures, r²SCAN+rVV10 converged them, and any other method is a single point on those. This sort of step missed our check against measurements. Against 4 measured apparent activation energies, of silanes with silica's OH and of water with Al–CH₃, with zero-point terms added, r²SCAN+rVV10 was off by 0.27 eV on average (31% of their mean size), and too low in 2. On the same structures the error was 0.26 eV (30%) in HSE06-D3(BJ), 0.28 eV (33%) in rev-vdW-DF2, 0.48 eV (56%) in RPBE. Of 5 differences over 0.3 eV between those cases, r²SCAN+rVV10 had the right sign in 3, and was off by 0.45 eV (55%) on average. One reference was measured in supercritical CO₂, and one is our slope through two measured rates. No barrier of a metal precursor, or on a nitride, was checked. As a rough test of energies, one molecule's ligand exchanges in r²SCAN+rVV10 released this share of a whole cycle's measured heat, which includes the film's condensation: 72% for Al₂O₃. RPBE has no dispersion term, so can put a state that dispersion binds, as it does a large adsorbed molecule, far too high. The methods' agreement is therefore also counted without it."], "members": [{"member": "0", "note": "Its own record lists a doubt.", "r²SCAN+rVV10": -1.8, "HSE06-D3(BJ)": -2.11, "rev-vdW-DF2": -1.64, "RPBE": -0.56, "ωB97M-V": -2.01}, {"member": "1", "note": "Its own record lists a doubt. Its largest rise ends at a product far above its lowest.", "r²SCAN+rVV10": 1.43, "HSE06-D3(BJ)": 1.42, "rev-vdW-DF2": 1.32, "RPBE": 0.86, "ωB97M-V": 1.43}, {"member": "2", "note": "Its own record lists a doubt.", "r²SCAN+rVV10": 1.59, "HSE06-D3(BJ)": 1.57, "rev-vdW-DF2": 1.42, "RPBE": 0.93, "ωB97M-V": 1.59}], "agreement": {"margin": 0.03, "all methods but RPBE": {"on_each_member's_sign": {"agree": 3, "disagree": 0}, "on_each_pair's_order": {"agree": 3, "disagree": 0}}, "all methods": {"on_each_member's_sign": {"agree": 3, "disagree": 0}, "on_each_pair's_order": {"agree": 3, "disagree": 0}}, "HSE06-D3(BJ) against r²SCAN+rVV10": {"on_each_member's_sign": {"agree": 3, "disagree": 0}, "on_each_pair's_order": {"agree": 3, "disagree": 0}, "mean_difference": -0.113, "mean_absolute_difference_as_percent_of_the_mean_size": 7.1, "mean_absolute_difference_in_changes_between_members_as_percent_of_their_mean_size": 8.8}, "rev-vdW-DF2 against r²SCAN+rVV10": {"on_each_member's_sign": {"agree": 3, "disagree": 0}, "on_each_pair's_order": {"agree": 3, "disagree": 0}, "mean_difference": -0.04, "mean_absolute_difference_as_percent_of_the_mean_size": 9.1, "mean_absolute_difference_in_changes_between_members_as_percent_of_their_mean_size": 9.7}, "ωB97M-V against r²SCAN+rVV10": {"on_each_member's_sign": {"agree": 3, "disagree": 0}, "on_each_pair's_order": {"agree": 3, "disagree": 0}, "mean_difference": -0.07, "mean_absolute_difference_as_percent_of_the_mean_size": 4.4, "mean_absolute_difference_in_changes_between_members_as_percent_of_their_mean_size": 6.2}, "RPBE against r²SCAN+rVV10": {"on_each_member's_sign": {"agree": 3, "disagree": 0}, "on_each_pair's_order": {"agree": 3, "disagree": 0}, "mean_difference": 0.00333, "mean_absolute_difference_as_percent_of_the_mean_size": 51.2, "mean_absolute_difference_in_changes_between_members_as_percent_of_their_mean_size": 56.0}}}]}